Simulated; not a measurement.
{"formula": "Np3Se4", "space_group": "I-43d", "property": "plasma frequency and Fermi velocity", "method": {"name": "r²SCAN", "program": "The DFT code and BoltzTraP2 26.3.1", "known_error": "In our tests on 28 metals, its plasma frequencies missed the measured ones by 13% in the median and were mostly too high, most of all in the magnets Fe and FeSn, at 1.7 and 2.6 times the measured."}, "notes": ["BoltzTraP2 interpolated the bands from 476 irreducible k-points. The sums over the Fermi surface are at 300 K, without spin–orbit coupling, averaged over magnetic domains. The plasma frequency is Drude's, unscreened. All electrons are taken to have one mean free path λ, which isn't calculated. Correlations that make electrons heavier are left out.", "In reality an actinide's 5f bands are much changed by spin–orbit coupling and by correlation, which are left out, so these figures are only a rough guide wherever those bands reach the Fermi level.", "These are the figures of the magnetic order that is given, and can change much with that order.", "The remaining notes are on the crystal's structure and ground state.", "A partly filled 5f shell has several states in r²SCAN, and a calculation can end in one that is up to 0.1 eV per atom above the lowest, with another gap and another ranking of the magnetic orders. In our tests, r²SCAN's volumes for metals with moments on uranium, plutonium or americium ran from 6% too small to 15% too large.", "The ground state's moments on neptunium are the spins alone, without the orbital moments that spin–orbit coupling brings. The real moments on neptunium, and their order, may be quite different, and in many such metals they vanish.", "DFT can miss strong correlation in the 5f bands of neptunium, so the real states at the Fermi level may be quite different.", "r²SCAN can give a metal moments that are too large, or that the real one lacks, and can choose the wrong order."], "caution": "The crystal's structure or ground state is in some doubt; see the notes after the results.", "values": {"plasma_frequency_eV": 1.08, "rms_fermi_velocity_1e5_m_per_s": 1.6, "resistivity_times_mean_free_path_1e-16_ohm_m2": 69.9, "spin_polarisation_of_current_percent": 100}, "structure": {"cell": {"a": 8.887}, "sites": [["Np", "12a", 0.375, 0, 0.25], ["Se", "16c", 0.0747, 0.0747, 0.0747]], "relaxed_in": "r²SCAN", "starting_structure": "a measured one from the Crystallography Open Database"}, "ground_state": {"method": "r²SCAN", "program": "dft", "energy_above_hull_meV_per_atom": 16, "magnetic_order": "ferromagnetic", "kind_of_order_is_decided_in_this_method": false}, "notes_on_the_results": {"notes": ["The mean plasma frequency is 1.08 eV for the majority spin and 0.01 eV for the minority spin, which add in squares. In these sums the two spins have 0.44 and 0.00 states per eV and atom. With one relaxation time, the current's spin polarisation is 100%, in favour of the majority spin.", "The remaining notes are on the crystal's structure and ground state.", "The magnetic order is undecided, since an order that lay near or below parallel spins in rougher runs has no final run on this structure.", "Relaxing the crystal in its magnetic order failed or led to another order, so its structure is not its own minimum.", "A distortion to a lower symmetry shifts atoms by up to 0.06 Å, which is averaged out in the structure that is given."]}, "run_times": {"this_property": ["r²SCAN single point with band energies, with its SCF unconverged, 12 runs (14 atoms, 256 k-points, spin-polarised): from 11 min (bands at 238 k-points) to 35 min (bands at 68 k-points) on 16 vCPUs, summing to 3.6 h.", "r²SCAN single point with band energies, 6 runs (14 atoms, 256 k-points, spin-polarised): from 25 min (bands at 68 k-points) to 40 min (bands at 238 k-points) on 32 vCPUs, summing to 2.9 h.", "BoltzTraP2, band interpolation and Boltzmann transport, 3 runs (14 atoms, 15 bands): from 6 s (68 irreducible k-points) to 7 s (476 irreducible k-points) on 4 vCPUs (AMD EPYC), summing to 19 s.", "Together these used 149 vCPU-hours."]}}